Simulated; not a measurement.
{"formula": "Zn(NH3)2Se4", "space_group": "P2_1", "property": "electric field gradients and quadrupole couplings", "method": {"name": "r²SCAN+rVV10", "program": "dft", "known_error": "In our tests on 74 crystals, 83 quadrupole couplings of various elements lay typically 10% from the measured ones, and within 25% four times in five, though small ones can be far off."}, "notes": ["The gradients are for atoms at rest. Vzz is the tensor's principal value of largest size. A coupling is the size of eQVzz/h, for the isotope's tabulated quadrupole moment Q (Stone, IAEA, INDC(NDS)-0833, 2021). A site's number counts its element's sites in the structure's order.", "Our tests had no ²H, and no ¹⁴N in a molecule. Where water or a CH₃, NH₃ or NH₄ group turns, a measured coupling is an average, and can be far smaller.", "The remaining notes are on the crystal's structure and ground state.", "The gap in r²SCAN+rVV10 is typically 20 to 30% too narrow, by our tests."], "structure": {"cell": {"a": 5.75, "b": 11.36, "c": 6.334, "beta": 113.74}, "sites": [["Zn", "2a", 0.1708, 0, 0.1148], ["N", "2a", 0.1521, 0.1176, 0.8659], ["N", "2a", 0.1884, 0.5072, 0.8945], ["H", "2a", 0.0307, 0.6411, 0.2338], ["H", "2a", 0.1887, 0.5135, 0.7339], ["H", "2a", 0.2284, 0.0868, 0.7556], ["H", "2a", 0.3056, 0.4385, 0.9737], ["H", "2a", 0.2748, 0.5818, 0.9806], ["H", "2a", 0.2472, 0.1932, 0.937], ["Se", "2a", 0.0302, 0.8197, 0.6162], ["Se", "2a", 0.2853, 0.8092, 0.0199], ["Se", "2a", 0.3847, 0.2758, 0.4246], ["Se", "2a", 0.4621, 0.0709, 0.4878]], "relaxed_in": "r²SCAN+rVV10", "starting_structure": "a calculated one from the Materials Project"}, "values": {"sites": {"Zn": {"Vzz_1e21_V_per_m2": 1.73, "asymmetry": 0.48, "isotope": "67Zn", "quadrupole_coupling_size_MHz": 5.12, "highest_NQR_line_MHz": 1.47}, "N1": {"Vzz_1e21_V_per_m2": -4.84, "asymmetry": 0.11, "Vzz_axis": "at 66° to the line to its nearest atom, an H", "isotope": "14N", "quadrupole_coupling_size_MHz": 2.39, "highest_NQR_line_MHz": 1.86}, "N2": {"Vzz_1e21_V_per_m2": -4.94, "asymmetry": 0.02, "Vzz_axis": "at 67° to the line to its nearest atom, an H", "isotope": "14N", "quadrupole_coupling_size_MHz": 2.44, "highest_NQR_line_MHz": 1.85}, "H1": {"Vzz_1e21_V_per_m2": 3.43, "asymmetry": 0.06, "isotope": "2H", "quadrupole_coupling_size_MHz": 0.237, "highest_NQR_line_MHz": 0.181}, "H2": {"Vzz_1e21_V_per_m2": 3.42, "asymmetry": 0.08, "isotope": "2H", "quadrupole_coupling_size_MHz": 0.236, "highest_NQR_line_MHz": 0.182}, "H3": {"Vzz_1e21_V_per_m2": 3.21, "asymmetry": 0.08, "isotope": "2H", "quadrupole_coupling_size_MHz": 0.222, "highest_NQR_line_MHz": 0.171}, "H4": {"Vzz_1e21_V_per_m2": 3.37, "asymmetry": 0.08, "isotope": "2H", "quadrupole_coupling_size_MHz": 0.233, "highest_NQR_line_MHz": 0.179}, "H5": {"Vzz_1e21_V_per_m2": 3.35, "asymmetry": 0.06, "isotope": "2H", "quadrupole_coupling_size_MHz": 0.231, "highest_NQR_line_MHz": 0.177}, "H6": {"Vzz_1e21_V_per_m2": 3.44, "asymmetry": 0.07, "isotope": "2H", "quadrupole_coupling_size_MHz": 0.238, "highest_NQR_line_MHz": 0.183}, "Se1": {"Vzz_1e21_V_per_m2": -57.2, "asymmetry": 0.43}, "Se2": {"Vzz_1e21_V_per_m2": 56.8, "asymmetry": 0.3}, "Se3": {"Vzz_1e21_V_per_m2": -57.8, "asymmetry": 0.4}, "Se4": {"Vzz_1e21_V_per_m2": 54.7, "asymmetry": 0.32}}}, "ground_state": {"method": "r²SCAN+rVV10", "program": "dft", "energy_above_hull_meV_per_atom": 0, "magnetic_order": "none"}, "notes_on_the_results": {"notes": ["By Löwdin's projections, N1's p orbital along the axis of Vzz holds 1.72 electrons, and the two across it 1.35 each on average; N2's p orbital along the axis of Vzz holds 1.73 electrons, and the two across it 1.35 each on average. These counts move charge from anions to cations, so they compare only between sites with like neighbours, and to about 0.03 electron. In our tests such counts followed large changes of a gradient, but not always those of about 10%."]}, "run_times": {"this_property": ["r²SCAN+rVV10 single point with electric field gradients (26 atoms, 126 k-points): 17 s on 16 vCPUs (AMD EPYC).", "r²SCAN+rVV10 single point (26 atoms, 126 k-points): 38 s on 16 vCPUs (AMD EPYC).", "Together these used 15 vCPU-minutes."]}}